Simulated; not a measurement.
{"formula": "SrPtP2", "space_group": "P2/m", "property": "electric field gradients and quadrupole couplings", "method": {"name": "r²SCAN", "program": "dft", "known_error": "In our tests on 74 crystals, 83 quadrupole couplings of various elements lay typically 10% from the measured ones, and within 25% four times in five, though small ones can be far off."}, "notes": ["The gradients are for atoms at rest. Vzz is the tensor's principal value of largest size. A coupling is the size of eQVzz/h, for the isotope's tabulated quadrupole moment Q (Stone, IAEA, INDC(NDS)-0833, 2021).", "Spin–orbit coupling is left out, which can move the gradients at and beside Pt. In our tests it moved some heavy elements' by next to nothing, and Bi's in Bi₂Se₃ by over half."], "caution": "Some of these results are doubtful; see the notes after them.", "values": {"sites": {"Sr": {"Vzz_1e21_V_per_m2": 3.22, "asymmetry": 0.17, "Vzz_axis": "at 88° to its shortest bond (to P)", "isotope": "87Sr", "quadrupole_coupling_size_MHz": 23.8, "highest_NQR_line_MHz": 3.95}, "Pt": {"Vzz_1e21_V_per_m2": null}, "P": {"Vzz_1e21_V_per_m2": 7.41, "asymmetry": 0.42}}}, "structure": {"cell": {"a": 4.572, "b": 3.893, "c": 4.917, "beta": 96.66}, "sites": [["Sr", "1a", 0, 0, 0], ["Pt", "1g", 0.5, 0, 0.5], ["P", "2n", 0.2315, 0.5, 0.6071]], "relaxed_in": "r²SCAN", "starting_structure": "a calculated one from the Alexandria database"}, "ground_state": {"method": "r²SCAN", "program": "dft", "energy_above_hull_meV_per_atom": 48, "magnetic_order": "none"}, "notes_on_the_results": {"notes": ["In 10²¹ V/m², Vzz comes out as +41.6 (asymmetry 0.40) at Pt. That isn't given as a value, since it's what is left of large parts that cancel, on which our codes have disagreed.", "At P, a coarser mesh of k-points may change the gradient by up to a quarter, or by 0.04 × 10²¹ V/m² where it is small."]}, "run_times": {"this_property": ["r²SCAN single point with electric field gradients, 2 runs (4 atoms): 17 s (4,368 k-points) and 43 s (11,628 k-points) on 16 vCPUs."]}}